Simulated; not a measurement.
{"formula": "CaCu2Ga2", "space_group": "P4/nmm", "property": "plasma frequency and Fermi velocity", "method": {"name": "r²SCAN", "program": "The DFT code and BoltzTraP2 26.3.1", "known_error": "In our tests on 28 metals, its plasma frequencies missed the measured ones by 13% in the median and were mostly too high, most of all in the magnets Fe and FeSn, at 1.7 and 2.6 times the measured."}, "notes": ["BoltzTraP2 interpolated the bands from 720 irreducible k-points. The sums over the Fermi surface are at 300 K, without spin–orbit coupling. The plasma frequency is Drude's, unscreened. All electrons are taken to have one mean free path λ, which isn't calculated. Correlations that make electrons heavier are left out."], "values": {"plasma_frequency_eV": 5.89, "rms_fermi_velocity_1e5_m_per_s": 7.63, "resistivity_times_mean_free_path_1e-16_ohm_m2": 11.3, "lowest_plasma_frequency_eV": 4.36, "highest_plasma_frequency_eV": 6.52, "resistivity_times_mean_free_path_along_best_axis_1e-16_ohm_m2": 9.05, "resistivity_times_mean_free_path_along_worst_axis_1e-16_ohm_m2": 22.5}, "structure": {"origin_choice": 2, "cell": {"a": 4.145, "c": 10.137}, "sites": [["Ca", "2c", 0.25, 0.25, 0.2482], ["Cu", "2a", 0.75, 0.25, 0], ["Cu", "2c", 0.25, 0.25, 0.6343], ["Ga", "2b", 0.75, 0.25, 0.5], ["Ga", "2c", 0.25, 0.25, 0.8751]], "relaxed_in": "r²SCAN", "starting_structure": "a calculated one from the Alexandria database"}, "ground_state": {"method": "r²SCAN", "program": "dft", "energy_above_hull_meV_per_atom": 22, "magnetic_order": "none"}, "notes_on_the_results": {"notes": ["The plasma frequency is 6.52 eV in the ab plane and 4.36 along c, with a root mean square of 5.89. On their own k-mesh, these sums have 0.40 states per eV and atom at the Fermi level.", "The resistivity times λ is 9.05 × 10⁻¹⁶ Ω m² in the ab plane and 22.5 along c, with a harmonic mean of 11.3."]}, "run_times": {"this_property": ["r²SCAN single point with band energies (10 atoms, 256 k-points, bands at 56 k-points): 19 s on 4 vCPUs (AMD EPYC).", "r²SCAN single point with band energies, 6 runs (10 atoms, 256 k-points): from 9 s (bands at 126 k-points) to 22 s (bands at 720 k-points) on 16 vCPUs (AMD EPYC), summing to 99 s.", "BoltzTraP2, band interpolation and Boltzmann transport, 4 runs (10 atoms, 8 bands): from 9 s (56 irreducible k-points) to 18 s (720 irreducible k-points) on 4 vCPUs (Intel Xeon), summing to 55 s.", "Together these used 31 vCPU-minutes."]}}